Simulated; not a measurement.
{"formula": "BaCu9Ge4", "space_group": "I4/mcm", "property": "surface energy and work function", "of": {"face": "(1 0 1)", "terminations": ["Ba, with Cu2Ge at 0.31 Å beneath it as cut", "Cu2Ge, with Cu2Ge at 0.98 Å and Cu at 1.39 Å beneath it as cut"]}, "method": {"name": "r²SCAN on a slab", "program": "dft", "known_error": "In our r²SCAN tests, work functions were 0.2 eV too low on average and up to 0.7 (37 faces of 16 crystals), and five elements' mean surface energies within 21% of measurement; compounds' are untested."}, "notes": ["The surface stress is rough: in our test on one face of a metal, it went from 0.8 to 1.9 N/m with the mesh and the thickness.", "The cut breaks 23.2 Cu–Cu (2.50 to 2.74 Å), 23.2 Cu–Ge (2.54 to 2.64 Å), 13.3 Ba–Cu (3.43 to 3.48 Å) and 6.6 Ba–Ge (3.42 Å) bonds per nm², for the two new faces together.", "The slab's two sides differ, so its energy and stress are their means, and any pair of numbers is in the order of the terminations.", "The slab is bare and stoichiometric. A learned potential (PET-OMat) chose its cut and starting positions, from which r²SCAN relaxed it, with its middle held. A reconstruction may have been missed, and no other thickness was tried."], "values": {"mean_surface_energy_J_per_m2": 1.23, "work_function_eV": [2.99, 4.65], "mean_tensile_surface_stress_averaged_over_directions_N_per_m": 1.0, "outer_atoms_move_out_from_slab_middle_A": [{"Ba": 0.04}, {"Ge": -0.09, "Cu": -0.42}]}, "structure": {"cell": {"a": 8.29, "c": 11.956}, "sites": [["Ba", "4a", 0, 0, 0.25], ["Cu", "4d", 0, 0.5, 0], ["Cu", "16k", 0.0616, 0.2049, 0], ["Cu", "16l", 0.1162, 0.6162, 0.3223], ["Ge", "16l", 0.1785, 0.6785, 0.1198]], "relaxed_in": "r²SCAN", "starting_structure": "a measured one from the Crystallography Open Database", "slab": {"atoms": 56, "thickness_A": 13.6, "surface_cell": {"a": 8.29, "b": 8.37, "gamma": 119.7}}}, "ground_state": {"method": "r²SCAN", "program": "dft", "energy_above_hull_meV_per_atom": 0, "magnetic_order": "none"}, "notes_on_the_results": {"notes": ["Another cut of this face gives 1.22 J/m², as the mean of its two sides."]}, "run_times": {"this_property": ["The learned potential PET-OMat, first guess at the structure, which DFT may not use (28 atoms): 8 s on 4 vCPUs (AMD EPYC).", "The learned potential PET-OMat, screening and relaxations of candidate slabs, 3 runs (at most 112 atoms): from 1.8 min (1 face) to 6.6 min (12 faces) on 16 vCPUs (AMD EPYC), summing to 11 min.", "r²SCAN relaxation in a fixed cell, 6 runs (cell with vacuum): from 51 s (56 atoms, 25 k-points, 4 steps) to 7.8 min (112 atoms, 15 k-points, 5 steps) on 16 vCPUs, summing to 15 min.", "r²SCAN single point, 10 runs: from 57 s (56 atoms, 49 k-points, cell with vacuum) to 9.3 min (112 atoms, 28 k-points, cell with vacuum) on 16 vCPUs, summing to 27 min.", "Together these used 14 vCPU-hours.", "These runs were for 6 cuts of its faces together."]}}